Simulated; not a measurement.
{"formula": "Nb2AuZn", "space_group": "P2_1/m", "property": "Mössbauer parameters", "of": {"nucleus": "197Au"}, "method": {"name": "r²SCAN", "program": "dft", "known_error": "Those of linear gold(I) were 11 to 38% too small, and those of square-planar gold(III) up to 1.9 mm/s off, most of all where the measured one is near zero. These runs use the DFT code's usual PAW data, as the ground state did."}, "notes": ["The hyperfine field rests on the calculated magnetic order, leaves out its orbital and dipolar parts, which can be as large, and isn't given as a value. It has hardly been tested at this nucleus, and may be several times off.", "Spin–orbit coupling is left out, which can move the gradients at and beside Au. In our tests it moved some heavy elements' by next to nothing, and Bi's in Bi₂Se₃ by over half.", "The gradients are those of the magnetic state, whose order, uneven filling of the orbitals or slight distortion can give a site a gradient or an asymmetry that the structure's symmetry forbids.", "The line was fitted to shifts from −1.47 to +2.45 mm/s, so one outside that range may be further off."], "caution": "The crystal's structure or ground state is in some doubt; see the notes after the results.", "values": {"sites": {"Au": {"isomer_shift_mm_per_s": null, "quadrupole_splitting_mm_per_s": -1.74, "Vzz_1e21_V_per_m2": -16.2, "asymmetry": 0.26, "Vzz_axis": "at 45° to its shortest bond (to Zn)", "contact_hyperfine_field_T": null}}}, "structure": {"cell": {"a": 5.469, "b": 4.424, "c": 5.707, "beta": 104.5}, "sites": [["Nb", "2e", 0.1341, 0.25, 0.2228], ["Nb", "2e", 0.6286, 0.25, 0.9218], ["Au", "2e", 0.6714, 0.25, 0.4295], ["Zn", "2e", 0.1276, 0.25, 0.7455]], "relaxed_in": "r²SCAN", "starting_structure": "a calculated one from the Alexandria database"}, "ground_state": {"method": "r²SCAN", "program": "dft", "energy_above_hull_meV_per_atom": 108, "magnetic_order": "antiferromagnetic", "kind_of_order_is_decided_in_this_method": false}, "notes_on_the_results": {"notes": ["The parameters are for atoms at rest. Velocities are for the γ ray of 77.3 keV. The splitting has the sign of eQVzz, for the ground level's tabulated quadrupole moment Q of +547 mb (Stone, IAEA, INDC(NDS)-0833, 2021).", "At Au the isomer shift comes out as +3.62 mm/s.", "At Au the calculation gives a contact hyperfine field of size 3.1 T.", "By Löwdin's projections in the DFT code, Au's d orbitals hold 9.57 electrons, and dxy + dx²−y² − (dxz + dyz)/2 − dz² is +0.05, with z along the axis of Vzz. These counts move charge from anions to cations, so they compare only between sites with like neighbours, and to about 0.03 electron. A positive imbalance makes Vzz more positive, but uneven p orbitals, which aren't counted, often outweigh it.", "The isomer shift is against a source in Pt, from the density at the nucleus by a straight line that is fitted to the measured shifts of 12 sites. It misses those by nearly a fifth of their range, so the shift isn't given as a value.", "The remaining notes are on the crystal's structure and ground state.", "The magnetic order is undecided, since the lowest states are too close to rank with confidence. DFT often gives a metal weak moments that the real one lacks, so this one's may not be real."]}, "run_times": {"this_property": ["r²SCAN single point with electric field gradients (16 atoms, 700 k-points, spin-polarised): 2.6 min on 16 vCPUs (Intel Xeon).", "r²SCAN single point with electric field gradients on a coarser k-mesh as a check (16 atoms, 320 k-points, spin-polarised): 58 s on 16 vCPUs (Intel Xeon).", "r²SCAN single point (16 atoms, 336 k-points, spin-polarised): 2.5 min on 16 vCPUs (Intel Xeon).", "Together these used 96 vCPU-minutes."]}}